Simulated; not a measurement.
{"formula": "CaAu2In2", "space_group": "P2_1/m", "property": "optical response and colour of a metal", "method": {"name": "r²SCAN", "program": "dft", "known_error": "In our tests on 21 metals, its reflectance near 633 nm missed the measured one by 4 percentage points in the median, but by 19 to 28 in copper, TiN and AuAl₂, and in an earlier test by 38 in VN."}, "notes": ["The spectrum is that of independent particles, without local fields or spin–orbit coupling. The free electrons' damping isn't calculated, but taken as 0.1 eV. The transitions between bands are smeared by 0.1 eV, and their lifetimes, which would smooth peaks and dips, are left out.", "A reflectance is a flat surface's at normal incidence, and the colour is that of its mirror reflection in daylight. They and ε are means over polarisations. The film is free-standing and has that mean ε, and the sunlight is AM1.5G. The sphere is far smaller than the wavelength, and a value for a range is a mean over photon energy.", "r²SCAN puts the filled d bands of Au too high, so any transitions from them begin too low, in a true metal by some tenths of an eV.", "The lowest plasmon is taken as the first energy at which ε₁ rises through zero with an ε₂ under 2, or under 5 if that zero is sharp. The strongest peak of energy loss can lie far higher. Over 8 eV ε₁ often grazes zero, so the plasmon can be many eV wide, and another zero could have counted. Its energy hasn't been tested against measurement."], "caution": "The crystal's structure or ground state is in some doubt; see the notes after the results.", "structure": {"cell": {"a": 5.343, "b": 4.814, "c": 9.418, "beta": 104.04}, "sites": [["Ca", "2e", 0.1864, 0.25, 0.2648], ["Au", "2e", 0.1159, 0.25, 0.8961], ["Au", "2e", 0.6736, 0.25, 0.5106], ["In", "2e", 0.2179, 0.25, 0.6232], ["In", "2e", 0.6458, 0.25, 0.9598]], "relaxed_in": "r²SCAN", "starting_structure": "a calculated one from the Alexandria database"}, "values": {"unscreened_plasma_energy_of_free_electrons_eV": 4.28, "least_unscreened_plasma_energy_over_polarisations_eV": 3.28, "polarisation_of_plasmon_and_onset": "in the direction in which the crystal conducts best", "lowest_plasmon_eV": 10.55, "interband_onset_eV": null, "reflectance_percent": {"450 nm": 65, "550 nm": 66, "633 nm": 65, "650 nm": 65}, "permittivity_at_633_nm": {"ε1": -11, "ε2": 24}, "interband_ε2": {"0.5 eV": 40, "0.75 eV": 50, "1 eV": 44, "1.25 eV": 43, "1.5 eV": 34, "2 eV": 23, "3 eV": 9.4, "5 eV": 4.0}, "plasmonic_quality_−ε1/ε2_at_633_nm": 0.47, "colour_CIELAB": {"L*": 85, "a*": -1, "b*": 0, "C*": 1}, "sunlight_absorbed_by_an_opaque_piece_percent": 35, "daylight_through_a_10_nm_film_percent": 21, "width_of_hyperbolic_range_eV": 0.0, "absorption_of_a_small_sphere_in_water_um2_per_um3": {"400 to 700 nm": 15, "700 to 1350 nm": 4.1}, "mean_interband_ε2_from_800_to_2500_nm": 43}, "ground_state": {"method": "r²SCAN", "program": "dft", "energy_above_hull_meV_per_atom": 38, "magnetic_order": "none"}, "notes_on_the_results": {"notes": ["The free electrons' plasma energy is 4.28 eV (5.1 at 3° from a, 4.3 along b and 3.3 nearly perpendicular to the ab plane). The plasmon is given for light polarised in the direction in which the crystal conducts best. With the transitions between bands, the lowest plasmon lies at 10.55 eV, where that polarisation's ε₁ rises through zero and ε₂, with the free electrons' part, is 1.0.", "Up to 8 eV, the mean ε₂ of the transitions between bands has a local peak of 50 at 0.8 eV. For light polarised in the direction in which the crystal conducts best, the ε₂ of the transitions between bands is already over 1 at 0.3 eV, the lowest energy that is looked at, so no onset is given. A clear window, in which it stays under 1 just above the plasmon, is looked for only where the plasmon lies under 5 eV.", "At 633 nm, by axis, ε is −28 + 29i at 5° from a, −4.8 + 21i nearly perpendicular to the ab plane and −1.3 + 23i along b. Depending on the polarisation, the reflectance runs from 57 to 78%, a contrast of 21 points.", "The absorption of a small sphere of it in water has no strong, clear peak between 0.5 and 5 eV, but rises to 121 μm² per μm³ by 5 eV. The sphere's plasmon needs ε₁ near −3.5 and a small ε₂.", "From 0.50 eV to 1.83 eV, ε₁ is negative for one polarisation and positive for another. But to count as hyperbolic it has to be larger in size than ε₂ in both, and no such range is 0.05 eV wide. Within that stretch it comes nearest at 0.60 eV, where ε is −17 + 36i along b and 14 + 73i at 24° from c.", "The remaining notes are on the crystal's structure and ground state.", "Another structure of this formula, one built by analogy with a form of SrAu₂In₂, in space group Pnma, lies 28 meV per atom below the crystal."]}, "run_times": {"this_property": ["r²SCAN single point with independent-particle optics (10 atoms, 270 k-points, 135-point k-mesh for the optics, 152 bands, k·p interpolation between the k-points): 28 s on 16 vCPUs (AMD EPYC)."]}}